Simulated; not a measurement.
{"formula": "La2CoMnO6", "space_group": "R-3", "property": "lattice thermal conductivity", "of": {"temperature_K": 300}, "method": {"name": "the phonons' Boltzmann equation with three-phonon, four-phonon and isotope scattering but none by spins, and wave-like tunnelling between branches, on forces from r²SCAN+U", "program": "The DFT code, phono3py 4.13 and FourPhonon 1.3, with our own scripts for the force constants", "known_error": "In our test of r²SCAN near 300 K on 44 crystals that are bonded in three dimensions, it lay typically 13% above single crystals' measured values and 50% above polycrystals', and one in ten was off by a factor of 2. None of those was a metal or a magnet, or held hydrogen."}, "notes": ["Those differ slightly, which adds to the error of any difference between the runs, and can by itself fail a check.", "The crystal is taken as perfectly ordered, and any mixing of its elements on one kind of site, as in a solid solution, would usually lower the conductivity, and greatly if their masses differ widely.", "The conductivity is a mean over directions, for the perfect lattice as it is at 0 K, whether or not that survives to this temperature.", "The force constants were fitted to the forces in 142 randomly displaced supercells, with Born charges found by perturbation theory with PBEsol+U, on the crystal as relaxed in that, with a U of 3.32 eV on Co and 3.9 eV on Mn.", "The forces are those of the ferromagnetic state that was calculated, at 0 K. Heat that the spins carry is left out, and so is their scattering of phonons. That scattering would lower the lattice's part, above all where the spins are disordered. In our test at 300 K, MnF₂, MnO and MnTe, and NiO and Fe₂O₃ with a U, came out at 0.7 to 1.4 times their measured conductivities, but Cr₂O₃ at 3.4 times.", "The strongest bonds set the cubic forces' share, which says little of a loosely held atom.", "The carriers' medians are weighted by the heat that each mode carries, and that of the free path needn't be the product of the other two. These medians follow whichever modes still carry the heat, so more scattering can raise them.", "Branches are counted from the lowest at each wavevector.", "The phonons' mesh has 1,215 wavevectors, and a listed mode's share of the heat is that of all its equivalent wavevectors together. The modes nearest Γ also stand for the longer waves that the mesh misses, so their shares, and those of the lowest frequencies, depend on the mesh. The four-phonon rates are sampled at random, so the lifetime and share of a mode that is scattered mostly that way can be far off.", "Tunnelling between branches is in the conductivity, and is left out of the shares of the heat and of the medians.", "The grains' walls are taken to scatter every phonon. The values by axis within one grain have the bulk crystal's tunnelling.", "The heat capacity and the diffusivity too are the vibrations' alone.", "Wavevectors q are in the reciprocal axes of the conventional cell.", "The remaining notes are on the crystal's structure and ground state.", "In our tests on oxides, the gap in r²SCAN with a U missed measured ones by 0.5 eV on average, and was about as often too wide as too narrow.", "r²SCAN+U can choose the wrong magnetic order, or give one to a crystal that really has none."], "values": {"conductivity_W_per_m_K": 2.3, "conductivity_by_axis_W_per_m_K": {"a": 2.2, "b": 2.2, "c": 2.6}, "isotopically_pure_conductivity_W_per_m_K": 2.3, "conductivity_in_100_nm_grains_W_per_m_K": 2.1, "conductivity_by_axis_within_one_100_nm_grain_W_per_m_K": {"a": 2.0, "b": 2.0, "c": 2.4}, "frequency_below_which_heat_is_carried_in_100_nm_grains_cm-1": {"50%": 104, "90%": 411}, "percent_of_heat_by_the_lowest_three_branches_in_100_nm_grains": 46, "lattice_thermal_diffusivity_mm2_per_s": 0.81, "isochoric_heat_capacity_MJ_per_m3_K": 2.83, "heat_carriers": {"median_free_path_nm": 2.9, "median_speed_km_per_s": 2.4, "median_lifetime_ps": 1.6, "percent_of_heat_capacity_that_carries_half_the_heat": 4.1}, "frequency_below_which_heat_is_carried_cm-1": {"50%": 93, "90%": 399}, "percent_of_heat_by_frequency_cm-1": {"0 to 100": 52, "100 to 200": 18, "200 to 300": 15, "300 to 400": 5, "400 to 500": 5, "500 to 600": 4, "over 600": 2}, "percent_of_heat_by_branch": {"1": 14, "2": 27, "3": 8, "4": 3, "5": 4, "6": 3, "7 to 30": 39}, "modes_that_carry_the_most_heat": [{"branch": 2, "at": "q = (1/9, 0, 0)", "equivalent_wavevectors": 6, "frequency_cm-1": 27, "speed_km_per_s": 3.4, "lifetime_ps": 21, "percent_of_heat": 4.5}, {"branch": 2, "at": "q = (1/9, 0, 1/5)", "equivalent_wavevectors": 6, "frequency_cm-1": 31, "speed_km_per_s": 3.2, "lifetime_ps": 13, "percent_of_heat": 2.1}, {"branch": 3, "at": "q = (0, 0, 1/5)", "equivalent_wavevectors": 2, "frequency_cm-1": 33, "speed_km_per_s": 6.4, "lifetime_ps": 12, "percent_of_heat": 1.8}, {"branch": 2, "at": "q = (0, 1/9, 1/5)", "equivalent_wavevectors": 6, "frequency_cm-1": 31, "speed_km_per_s": 3.2, "lifetime_ps": 8.1, "percent_of_heat": 1.2}, {"branch": 3, "at": "q = (1/9, 0, 0)", "equivalent_wavevectors": 6, "frequency_cm-1": 46, "speed_km_per_s": 5.2, "lifetime_ps": 2.2, "percent_of_heat": 1.1}, {"branch": 1, "at": "q = (1/9, 0, 1/5)", "equivalent_wavevectors": 6, "frequency_cm-1": 29, "speed_km_per_s": 3.3, "lifetime_ps": 6.9, "percent_of_heat": 1.1}, {"branch": 2, "at": "q = (1/9, 0, 2/5)", "equivalent_wavevectors": 6, "frequency_cm-1": 43, "speed_km_per_s": 3.1, "lifetime_ps": 9.0, "percent_of_heat": 1.0}, {"branch": 2, "at": "q = (0, 1/9, 2/5)", "equivalent_wavevectors": 6, "frequency_cm-1": 43, "speed_km_per_s": 3.1, "lifetime_ps": 8.4, "percent_of_heat": 0.9}], "heat_capacity_weighted_anharmonic_linewidth_percent_of_frequency": 3.3, "cubic_forces_at_classical_thermal_displacements_percent_of_harmonic": 14, "four_phonon_percent_of_heat_carrying_phonons_scattering": 19, "tunnelling_percent_of_conductivity": 17}, "structure": {"cell": {"a": 5.541, "c": 13.311}, "sites": [["La", "6c", 0, 0, 0.2511], ["Co", "3a", 0, 0, 0], ["Mn", "3b", 0, 0, 0.5], ["O", "18f", 0.0142, 0.444, 0.2481]], "relaxed_in": "r²SCAN+U (U = 2.3 eV on Co and 1.7 eV on Mn)", "starting_structure": "a calculated one from the Open Quantum Materials Database"}, "ground_state": {"method": "r²SCAN+U", "program": "dft", "energy_above_hull_meV_per_atom": 0, "magnetic_order": "ferromagnetic"}, "notes_on_the_results": {"notes": ["The conductivity would be 24% higher without four-phonon scattering, and 1% lower in the relaxation-time approximation.", "Our own correction for the longest sound waves, which phono3py's mesh samples poorly, gives 6% of the conductivity.", "Tunnelling isn't calculated again for the mean values without four-phonon scattering, with one isotope of each element and in grains, but is held at 0.40 W/(m K).", "By the fitted force constants, the lowest optical mode at Γ is 51 cm⁻¹, with 81% of its kinetic energy on O and 19% on La; and the lowest mode of the waves that double the cell, at q = (0, 1/2, 1), is 65 cm⁻¹, with 74% of its kinetic energy on La and 26% on O.", "A separate calculation of its harmonic spectrum, by frozen waves, found no imaginary mode at its own wavevectors."]}, "run_times": {"this_property": ["Drawing of randomly displaced supercells: 3 s on 4 vCPUs (Intel Xeon).", "r²SCAN+U single point, 146 runs (spin-polarised): from 22 s (30 atoms, 18 k-points) to 6.2 min (50 atoms, 25 k-points) on 16 vCPUs (AMD EPYC), summing to 2.2 h.", "PBEsol+U single point (10 atoms, 80 k-points, spin-polarised): 10 s on 4 vCPUs (AMD EPYC).", "PBEsol+U search for the lowest filling of the orbitals, 2 runs (10 atoms, 3×3×3 k-mesh, spin-polarised, light settings): 4 to 22 s each on 4 vCPUs (AMD EPYC).", "PBEsol+U single point, 4 runs (10 atoms, spin-polarised): from 6 s (50 k-points, light settings) to 14 s (7×7×7 k-mesh) on 4 vCPUs (AMD EPYC), summing to 33 s.", "PBEsol+U relaxation (10 atoms, 80 k-points, spin-polarised, 6 steps): 15 s on 4 vCPUs (AMD EPYC).", "PBEsol+U single point with band energies (10 atoms, 7×7×7 k-mesh, bands at 93 k-points, spin-polarised): 8 s on 16 vCPUs (AMD EPYC).", "PBEsol+U single point with band energies (10 atoms, 7×7×7 k-mesh, bands at 30 k-points, spin-polarised): 20 s on 4 vCPUs (AMD EPYC).", "PBEsol+U DFPT permittivity and Born charges with their ground state (10 atoms, 6×6×6 k-mesh, 8×8×8 k-mesh for the field's response in a reduced basis, 10×10×10 k-mesh for the sum of the electric susceptibility, spin-polarised): 2.4 min on 16 vCPUs (AMD EPYC).", "phono3py and FourPhonon, phonon Boltzmann transport with three-phonon scattering and randomly sampled four-phonon processes, after a fit of force constants to given forces (10 atoms, 1,215 three-phonon q-points): 5.2 min on 16 vCPUs (AMD EPYC).", "Together these used 38 vCPU-hours."]}}